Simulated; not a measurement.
{"formula": "Hf5GaSb3", "space_group": "P6_3/mcm", "property": "orbital make-up of the electronic states", "method": {"name": "r²SCAN, with Löwdin's projections of the states", "program": "our DFT code", "known_error": "In our tests on 61 crystals, our DFT code and VASP agreed within 0.05 eV on a centre and 1 point on a share nine times in ten, but another choice of orbitals often changes a share by 10 to 60% of itself, and typically moves a centre by 0.1 eV, or by 0.3 for an early metal's d and 0.7 for a metal's p."}, "notes": ["Our DFT code projects the states on free atoms' orbitals, made orthogonal by Löwdin's method, and our own script averages over energy, so counts and shares are approximate.", "A shell's centre is the mean energy of the middle 80% of its filled states, over all its element's atoms, and its marks are the means around their 10% and 90% points. Its count includes its share of the bonds, so a formally empty shell has one too.", "Energies are from the Fermi level, and states are counted down to −17 eV. A shell may have gaps between its marks, so its centre is a mean and needn't be a level. Weight in a distant band can pull a mark far out, and the centre too.", "Densities of states are of both spins, and are converged to about 5%, except beside narrow peaks and in dips. Those at the Fermi level are averaged over about 0.1 eV, so beside a steep edge they take in its tail.", "The rest of the states lies in shells that aren't named, such as most elements' outer s, or in no orbital, as between the atoms. Most metals' empty p shells aren't projected on, so their neighbours' counts and shares take in part of that weight.", "These states are calculated without spin–orbit coupling, which would split Hf 5d and Sb 5p."], "structure": {"cell": {"a": 8.583, "c": 5.76}, "sites": [["Hf", "4d", "1/3", "2/3", 0], ["Hf", "6g", 0.2682, 0, 0.25], ["Ga", "2b", 0, 0, 0], ["Sb", "6g", 0.6098, 0, 0.25]], "relaxed_in": "r²SCAN", "starting_structure": "a calculated one from the Materials Cloud three-dimensional crystals database, as copied in the data set Massive Atomic Diversity"}, "values": {"filled_shells": {"Hf 5d": {"electrons_per_atom": 3.3, "centre_eV": -2.58, "lower_mark_eV": -7.1, "upper_mark_eV": -0.6}, "Ga 4s": {"electrons_per_atom": 1.1, "centre_eV": -7.17, "lower_mark_eV": -9.0, "upper_mark_eV": -4.2}, "Ga 4p": {"electrons_per_atom": 2.3, "centre_eV": -3.17, "lower_mark_eV": null, "upper_mark_eV": -0.9}, "Sb 5s": {"electrons_per_atom": 1.4, "centre_eV": -10.8, "lower_mark_eV": -12.0, "upper_mark_eV": -7.3}, "Sb 5p": {"electrons_per_atom": 3.4, "centre_eV": -4.29, "lower_mark_eV": -6.5, "upper_mark_eV": -2.3}}, "states_at_the_fermi_level_per_eV_per_atom": 0.35, "mean_states_per_eV_per_atom_in_ranges_from_the_fermi_level": {"−1.5 to 0 eV": 0.55, "−0.3 to 0 eV": 0.37, "0 to 0.3 eV": 0.37, "0 to 1.5 eV": 0.54}, "shares_at_the_fermi_level_percent": {"Hf 5d": 79, "Sb 5p": 8, "Ga 4p": 4, "Sb 5s": 1, "the rest": 8}, "states_at_the_fermi_level_per_eV_per_atom_of_its_element": {"Hf 5d": 0.5, "Ga 4s": 0.012, "Ga 4p": 0.11, "Sb 5s": 0.014, "Sb 5p": 0.079}}, "ground_state": {"method": "r²SCAN", "program": "our DFT code", "energy_above_hull_meV_per_atom": 0, "magnetic_order": "none"}, "notes_on_the_results": {"notes": ["Part of Ga 4p lies far down, among the s bands, which pull its lower mark down to −8.1 eV, so that isn't given as a value.", "Within 1.5 eV of the Fermi level the density of states, per eV and atom and averaged over about 0.1 eV, is highest (0.89) at the upper end of that range. Within 1.5 eV of the Fermi level it is lowest (0.32) at −0.30 eV.", "The remaining notes are on the crystal's structure and ground state.", "Spin–orbit coupling takes the ground state's density of states at the Fermi level from 0.35 to 0.28 per eV per atom."]}, "run_times": {"this_property": ["Our DFT code, r²SCAN single point with density of states (18 atoms, 150 k-points, 972-point k-mesh for the density of states): 61 s on 16 vCPUs (AMD EPYC)."]}}